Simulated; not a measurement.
{"formula": "CuVO3", "space_group": "R-3", "property": "surface energy and band edges", "of": {"face": "(0 0 0 1)", "termination": "Cu, with 3 O at 0.92 Å beneath it as cut"}, "method": {"name": "r²SCAN on a slab, with HSE06 for the band edges that are marked so", "program": "dft", "known_error": "In our tests on ten faces, ionisation energies were on average 0.4 eV off in HSE06 and 0.8 in r²SCAN, and up to 1.1 and 1.7 too low (MgO), and seven faces' affinities 0.3 and 0.4 eV off on average, and up to 0.9 and 1.2; the surface energy is untested."}, "notes": ["The cut breaks 28.5 Cu–O (2.24 Å) bonds per nm², for the two new faces together.", "The slab is bare and stoichiometric. A learned potential (PET-OMat) chose its cut and starting positions, from which r²SCAN relaxed it, with its middle held. A reconstruction may have been missed.", "The remaining notes are on the crystal's structure and ground state.", "r²SCAN puts Cu's and Ag's filled d levels too high, so such a compound's gap is typically 0.8 to 1.5 eV too narrow, and can close."], "values": {"surface_energy_J_per_m2": 0.54, "ionisation_energy_eV": 4.83, "electron_affinity_eV": 4.12, "ionisation_energy_hse06_eV": 5.46, "electron_affinity_hse06_eV": 4.0, "gap_at_face_eV": 0.71, "tensile_surface_stress_averaged_over_directions_N_per_m": -2.0, "outer_atoms_move_out_from_slab_middle_A": {"Cu": -0.51}}, "structure": {"cell": {"a": 4.929, "c": 14.057}, "sites": [["Cu", "6c", 0, 0, 0.1415], ["V", "6c", 0, 0, 0.3552], ["O", "18f", 0.0078, 0.37, 0.9237]], "relaxed_in": "r²SCAN", "starting_structure": "a calculated one from the Materials Project", "slab": {"atoms": 50, "thickness_A": 23.4, "surface_cell": {"a": 4.93, "b": 4.93, "gamma": 120.0}}}, "ground_state": {"method": "r²SCAN", "program": "dft", "energy_above_hull_meV_per_atom": 0, "magnetic_order": "none"}, "run_times": {"this_property": ["The learned potential PET-OMat, first guess at the structure, which DFT may not use (10 atoms): 10 s on 4 vCPUs (AMD EPYC).", "The learned potential PET-OMat, screening and relaxations of candidate slabs, 3 runs (at most 128 atoms): from 43 s (1 face) to 6.8 min (14 faces) on 16 vCPUs, summing to 8.7 min.", "r²SCAN relaxation in a fixed cell, 6 runs (cell with vacuum): from 21 s (50 atoms, 25 k-points, 2 steps) to 13 min (100 atoms, 10 k-points, 11 steps) on 16 vCPUs (AMD EPYC), summing to 28 min.", "r²SCAN single point, 6 runs: from 15 s (30 atoms, 16 k-points, cell with vacuum) to 26 s (10 atoms, 360 k-points) on 4 vCPUs (AMD EPYC), summing to 2.2 min.", "r²SCAN single point, 6 runs (cell with vacuum): from 19 s (30 atoms, 36 k-points) to 2.9 min (100 atoms, 18 k-points) on 16 vCPUs, summing to 8.4 min.", "r²SCAN single point with band energies, 3 runs (cell with vacuum): from 66 s (50 atoms, 36 k-points, bands at 14 k-points) to 4.1 min (100 atoms, 18 k-points, bands at 22 k-points) on 16 vCPUs, summing to 7.5 min.", "r²SCAN single point with band energies, 2 runs (10 atoms, bands at 1 k-point): 7 s (196 k-points) and 7 s (200 k-points) on 4 vCPUs (AMD EPYC).", "HSE06 single point with band energies (10 atoms, 196 k-points, bands at 6 k-points): 57 s on 16 vCPUs (AMD EPYC).", "HSE06 single point, 2 runs (30 atoms, cell with vacuum): 80 s (16 k-points) and 11 min (12 k-points) on 16 vCPUs.", "HSE06 single point, unfinished (70 atoms, 8 k-points, cell with vacuum): 6.3 h on 16 vCPUs (AMD EPYC).", "Together these used 118 vCPU-hours.", "These runs were for 3 cuts of its faces together."]}}